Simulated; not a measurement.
{"material": "amorphous SiO₂/largely crystalline HfO₂ with an oxide layer of 75% W and 25% Mo", "family": "dipole layers between amorphous silica and largely crystalline hafnia", "design": {"dopant": "W", "codopant": "Mo", "share": 25}, "added_cations_1e14_per_cm2": {"Mo": 1.81, "W": 5.44}, "method": "Learned potentials made this structure. NEP89 quenched the two films, and PET-MAD relaxed them, and then, with every mass set to 25 u, melted the middle of the stack at 5000 K, held it at 3200 K for 4.5 ps, cooled it to 1400 K in 9 ps and then to 100 K, and relaxed it. r²SCAN at 500 eV (PAW, Γ point, dipole correction) then relaxed it for up to 12 steps, towards 0.12 eV/Å. Atoms tagged 0 stayed where the potentials put them, and those tagged 2 moved as one body. The undoped stacks' and crystalline oxides' values were calculated beforehand in the DFT code, with the same PAW files. A threshold shift is the vacuum step of a blank, which is the same stack with a layer of HfO₂, less this stack's.", "check_against_measurements": "This method missed its check: for six elements, differences between mean shifts were 0.32 V off, where 0.25 was allowed and predicting no change gives 0.44. That supports a large change's direction, and not its size. The other quantities are unchecked. No measured shift was compared for Mo. No measured shift was compared for W.", "limits": "There is no silicon channel, gate metal or fixed charge, and the layer was put at the interface by hand. The potentials have no explicit long-range electrostatics. PET-MAD's energies favour large dipoles more than r²SCAN's do, so it probably exaggerates differences between layers. The slab's free faces can set its gap. The melt's height is fixed by an assumed volume for each oxide, which the added thickness mostly repeats.", "note": "This is one small glass. Its step scatters from glass to glass by 0.6 to 1.2 V, depending on the layer, so only the mean of many is a prediction. A state's shares are as the DFT code divides it among the atoms, and another division would give other shares.", "zero_of_the_shifts": "The blank only adds HfO₂ to HfO₂, which should shift nothing, yet its vacuum step lies 0.26 ± 0.05 V from that of the stack with no layer, for an unknown cause. So the zero of these shifts is unsure by about that much, and those from the blank were mostly more negative than the measured ones. This layer's mean shift is negative from the blank and positive from the stack with no layer, so the calculation doesn't show which way it moves a threshold.", "threshold_shift_of_all_cells_V": {"mean": -0.197, "standard_error": 0.074, "cells": 125, "mean_from_the_stack_with_no_layer": 0.069}, "r2SCAN": {"vacuum_step_hafnia_less_silica_eV": -0.991, "slab_gap_eV": 2.585, "highest_filled_state_shares": {"O": 0.95, "Si": 0.0, "Hf": 0.04, "W": 0.0, "Mo": 0.0}, "lowest_empty_state_shares": {"O": 0.35, "Si": 0.0, "Hf": 0.02, "W": 0.24, "Mo": 0.39}, "threshold_shift_V": 0.04, "largest_force_left_eV_per_angstrom": 0.396, "dopants": {"Mo": {"effective_coordination_number": 4.43, "oxygen_bond_angstrom": 1.834, "share_of_its_oxygens_on_Si": 0.09, "share_of_its_oxygens_on_Hf": 0.45}, "W": {"effective_coordination_number": 4.4, "oxygen_bond_angstrom": 1.822, "share_of_its_oxygens_on_Si": 0.12, "share_of_its_oxygens_on_Hf": 0.42}}, "Si_O_Si_bridges": 46, "oxygens_on_one_Si": 4, "O_O_bonds": 0}, "structure_from_the_learned_potentials": {"cell_angstrom": [10.5, 10.5, 31.0], "elements": "O O O O Si O O Si O O O Si O O Si O O Si O O O O O O O O O O Si O Si O Si O O Si O Si O O O O Si O Si O O Si O O Si Si Si O O Si O O O O O Si Si O Si Si O Si Si Si O O O O O O O O O O Hf Hf Hf Hf Hf O Hf O O Hf Hf O O O O O O O O Hf O O O Hf Hf O Hf O O Hf Hf O Hf O O Hf O O O O O O Hf O O Hf Hf Hf O O Hf Hf Hf O Hf O O O O O O O O O W O O O O O W W Mo O O W O W W Mo O O O O O O O O O O O O O O O O", "tags": "01000010101100001000110010110110011101110110101010101000111111100011011021212121222121112212122222112212122111122221211112211211211122221111122111111111111111111111111111111111", "positions_angstrom": [[1.927, 1.31, 7.814], [8.982, 7.832, 12.649], [3.949, 4.829, 6.043], [0.362, 1.265, 5.693], [1.901, 1.433, 6.181], [4.692, 8.739, 5.559], [6.108, 5.206, 10.366], [2.369, 4.428, 6.173], [9.729, 1.066, 15.067], [0.579, 6.617, 7.617], [2.114, 6.335, 11.166], [6.27, 6.836, 10.482], [9.398, 4.539, 7.394], [5.057, 4.369, 8.244], [8.849, 8.543, 6.238], [2.846, 0.21, 5.667], [10.322, 9.896, 11.842], [0.757, 1.27, 8.93], [10.086, 7.746, 5.517], [2.122, 8.178, 6.038], [1.261, 1.635, 12.738], [10.284, 5.507, 12.177], [7.41, 8.107, 5.606], [7.438, 3.297, 8.619], [5.399, 2.666, 10.079], [5.612, 6.641, 6.852], [5.214, 7.861, 9.698], [3.729, 7.444, 13.024], [5.364, 5.053, 6.813], [1.891, 3.917, 11.639], [4.795, 1.322, 10.676], [6.166, 9.104, 7.677], [8.04, 3.655, 7.142], [3.233, 1.603, 11.014], [0.233, 5.012, 9.726], [8.82, 8.112, 9.43], [9.86, 1.13, 8.126], [0.753, 9.25, 10.665], [5.691, 1.142, 11.994], [0.792, 2.271, 10.159], [2.357, 2.89, 5.619], [8.234, 9.312, 10.404], [10.12, 6.786, 13.142], [6.804, 4.389, 6.332], [1.846, 2.328, 11.412], [1.598, 4.3, 7.628], [7.78, 6.936, 9.827], [5.981, 8.136, 6.369], [5.364, 9.462, 13.237], [1.528, 5.65, 5.418], [6.353, 0.203, 13.094], [9.491, 1.085, 6.539], [6.09, 3.905, 9.378], [8.904, 10.156, 6.087], [3.611, 9.394, 7.865], [0.962, 7.053, 6.099], [8.324, 1.574, 17.427], [7.871, 10.248, 12.815], [10.364, 8.003, 10.024], [1.044, 10.294, 9.523], [2.178, 8.855, 11.321], [8.819, 9.309, 11.946], [2.35, 7.526, 12.234], [8.875, 8.168, 7.813], [4.966, 9.235, 8.756], [0.256, 5.11, 8.132], [6.155, 7.21, 12.075], [0.999, 5.169, 11.143], [3.306, 9.262, 6.265], [5.279, 7.842, 13.325], [4.998, 0.04, 9.707], [8.444, 2.309, 6.319], [2.525, 6.594, 25.52], [2.673, 0.281, 21.836], [2.521, 1.344, 25.523], [6.852, 7.028, 17.403], [6.023, 9.034, 25.578], [7.618, 2.887, 19.821], [4.27, 1.384, 23.568], [3.012, 2.106, 18.136], [9.524, 5.223, 24.048], [4.273, 2.637, 25.153], [0.774, 7.886, 25.15], [9.569, 4.281, 20.226], [7.772, 7.887, 25.15], [9.82, 6.257, 14.665], [0.732, 6.912, 21.47], [9.502, 0.259, 21.92], [7.772, 1.387, 23.568], [0.774, 2.636, 25.151], [0.736, 1.689, 21.43], [2.524, 9.034, 25.582], [0.782, 8.253, 19.884], [0.775, 4.108, 23.762], [0.769, 1.385, 23.566], [2.524, 3.785, 25.58], [9.522, 6.591, 25.52], [7.77, 6.636, 23.566], [1.916, 6.742, 16.407], [2.335, 9.459, 20.249], [6.022, 6.593, 25.52], [9.524, 3.782, 25.574], [2.445, 8.036, 21.793], [2.526, 10.473, 24.054], [9.522, 9.49, 20.087], [6.023, 1.344, 25.523], [6.023, 5.223, 24.049], [4.397, 3.552, 20.173], [9.548, 5.501, 21.94], [7.823, 6.983, 21.468], [4.268, 1.761, 21.509], [7.773, 9.359, 23.762], [6.023, 10.473, 24.053], [9.524, 9.031, 25.574], [6.024, 3.785, 25.577], [7.824, 1.505, 21.476], [4.271, 6.634, 23.563], [6.145, 2.81, 21.737], [6.029, 7.946, 21.689], [2.51, 2.769, 21.56], [7.72, 5.37, 20.246], [4.273, 4.107, 23.763], [4.273, 7.885, 25.15], [2.869, 9.927, 18.27], [0.74, 0.295, 20.048], [7.774, 2.637, 25.151], [6.119, 9.463, 20.183], [8.958, 10.278, 16.448], [4.273, 9.357, 23.764], [2.564, 5.488, 21.803], [2.344, 4.294, 20.065], [4.166, 7.015, 21.4], [9.525, 10.472, 24.051], [0.777, 9.359, 23.764], [2.524, 5.222, 24.05], [7.773, 4.109, 23.761], [6.008, 0.243, 21.91], [7.791, 0.242, 19.977], [5.738, 5.409, 21.705], [9.449, 2.802, 21.635], [2.205, 4.718, 18.049], [9.524, 1.34, 25.523], [0.772, 6.634, 23.566], [8.967, 4.148, 18.057], [3.377, 6.028, 17.584], [10.328, 8.817, 15.724], [9.805, 6.72, 17.498], [0.651, 5.549, 20.003], [4.478, 0.578, 16.11], [9.528, 8.05, 21.69], [0.165, 7.112, 16.099], [6.163, 4.144, 20.343], [7.579, 3.157, 17.675], [6.982, 3.412, 15.964], [4.195, 7.727, 17.118], [5.521, 2.094, 15.643], [4.341, 3.047, 14.886], [0.891, 1.676, 14.595], [4.031, 0.746, 17.968], [5.968, 8.238, 16.682], [7.294, 9.383, 15.922], [5.766, 9.542, 18.058], [5.699, 7.501, 14.841], [5.703, 2.038, 17.566], [1.099, 3.266, 15.204], [9.563, 9.678, 18.128], [1.979, 0.636, 15.411], [4.224, 8.638, 20.147], [1.094, 7.486, 13.285], [4.709, 0.756, 19.771], [6.511, 1.152, 14.412], [3.809, 6.086, 19.466], [7.769, 8.252, 19.889], [6.223, 4.352, 18.521], [4.499, 5.106, 16.723], [0.694, 3.066, 19.879]]}, "structure_after_r2SCAN": {"cell_angstrom": [10.5, 10.5, 31.0], "elements": "O O O O Si O O Si O O O Si O O Si O O Si O O O O O O O O O O Si O Si O Si O O Si O Si O O O O Si O Si O O Si O O Si Si Si O O Si O O O O O Si Si O Si Si O Si Si Si O O O O O O O O O O Hf Hf Hf Hf Hf O Hf O O Hf Hf O O O O O O O O Hf O O O Hf Hf O Hf O O Hf Hf O Hf O O Hf O O O O O O Hf O O Hf Hf Hf O O Hf Hf Hf O Hf O O O O O O O O O W O O O O O W W Mo O O W O W W Mo O O O O O O O O O O O O O O O O", "tags": "01000010101100001000110010110110011101110110101010101000111111100011011021212121222121112212122222112212122111122221211112211211211122221111122111111111111111111111111111111111", "positions_angstrom": [[1.927, 1.31, 7.814], [8.884, 7.874, 12.58], [3.949, 4.829, 6.043], [0.362, 1.265, 5.693], [1.901, 1.433, 6.181], [4.692, 8.739, 5.559], [6.1, 5.184, 10.358], [2.369, 4.428, 6.173], [9.538, 0.955, 14.886], [0.579, 6.617, 7.617], [2.009, 6.335, 11.161], [6.229, 6.814, 10.462], [9.398, 4.539, 7.394], [5.057, 4.369, 8.244], [8.849, 8.543, 6.238], [2.846, 0.21, 5.667], [10.223, 9.962, 11.796], [0.757, 1.27, 8.93], [10.086, 7.746, 5.517], [2.122, 8.178, 6.038], [1.272, 1.619, 12.782], [10.147, 5.519, 12.118], [7.41, 8.107, 5.606], [7.438, 3.297, 8.619], [5.418, 2.634, 10.076], [5.612, 6.641, 6.852], [5.186, 7.848, 9.674], [3.618, 7.392, 13.015], [5.364, 5.053, 6.813], [1.784, 3.917, 11.679], [4.741, 1.324, 10.67], [6.166, 9.104, 7.677], [8.04, 3.655, 7.142], [3.181, 1.651, 10.961], [0.194, 4.982, 9.713], [8.773, 8.121, 9.423], [9.86, 1.13, 8.126], [0.686, 9.275, 10.668], [5.54, 1.117, 12.042], [0.742, 2.245, 10.18], [2.357, 2.89, 5.619], [8.16, 9.341, 10.344], [9.97, 6.785, 13.092], [6.804, 4.389, 6.332], [1.793, 2.33, 11.434], [1.598, 4.3, 7.628], [7.74, 6.94, 9.819], [5.981, 8.136, 6.369], [5.277, 9.378, 13.231], [1.528, 5.65, 5.418], [6.228, 0.145, 13.092], [9.491, 1.085, 6.539], [6.086, 3.886, 9.376], [8.904, 10.156, 6.087], [3.611, 9.394, 7.865], [0.962, 7.053, 6.099], [8.07, 1.472, 17.228], [7.749, 10.263, 12.754], [10.306, 8.022, 10.034], [1.044, 10.286, 9.514], [2.074, 8.859, 11.379], [8.729, 9.354, 11.892], [2.231, 7.506, 12.251], [8.875, 8.168, 7.813], [4.966, 9.235, 8.756], [0.256, 5.11, 8.132], [6.066, 7.159, 12.051], [0.906, 5.162, 11.149], [3.306, 9.262, 6.265], [5.175, 7.76, 13.292], [4.973, 0.032, 9.718], [8.444, 2.309, 6.319], [2.284, 6.431, 25.4], [2.452, 0.12, 21.713], [2.28, 1.182, 25.402], [6.708, 6.897, 17.359], [5.782, 8.871, 25.458], [7.321, 2.702, 19.67], [4.029, 1.221, 23.448], [2.783, 2.024, 18.237], [9.283, 5.06, 23.928], [4.032, 2.474, 25.032], [0.533, 7.723, 25.03], [9.346, 4.129, 20.097], [7.531, 7.724, 25.03], [9.577, 6.272, 14.59], [0.506, 6.742, 21.346], [9.261, 0.101, 21.798], [7.531, 1.224, 23.447], [0.532, 2.473, 25.031], [0.485, 1.531, 21.308], [2.283, 8.872, 25.462], [0.557, 8.089, 19.761], [0.534, 3.945, 23.642], [0.528, 1.223, 23.446], [2.283, 3.623, 25.46], [9.281, 6.428, 25.4], [7.529, 6.474, 23.445], [1.743, 6.609, 16.277], [2.102, 9.296, 20.137], [5.78, 6.43, 25.4], [9.282, 3.619, 25.453], [2.209, 7.881, 21.68], [2.285, 10.31, 23.933], [9.282, 9.326, 19.977], [5.782, 1.181, 25.402], [5.782, 5.06, 23.929], [4.159, 3.391, 20.083], [9.328, 5.347, 21.817], [7.593, 6.826, 21.36], [4.022, 1.609, 21.404], [7.532, 9.197, 23.642], [5.782, 10.31, 23.932], [9.283, 8.868, 25.453], [5.783, 3.622, 25.457], [7.575, 1.34, 21.359], [4.03, 6.471, 23.443], [5.916, 2.66, 21.633], [5.791, 7.787, 21.581], [2.256, 2.606, 21.434], [7.484, 5.181, 20.182], [4.032, 3.945, 23.643], [4.032, 7.722, 25.03], [2.648, 9.831, 18.161], [0.51, 0.129, 19.944], [7.533, 2.474, 25.031], [5.879, 9.293, 20.083], [8.779, 10.181, 16.328], [4.032, 9.195, 23.643], [2.333, 5.326, 21.663], [2.108, 4.105, 19.901], [3.926, 6.847, 21.284], [9.284, 10.31, 23.93], [0.536, 9.196, 23.644], [2.283, 5.06, 23.93], [7.532, 3.946, 23.641], [5.763, 0.081, 21.799], [7.544, 0.075, 19.868], [5.482, 5.251, 21.602], [9.191, 2.64, 21.49], [1.959, 4.583, 17.9], [9.282, 1.178, 25.403], [0.531, 6.471, 23.446], [8.722, 4.016, 17.967], [3.191, 5.852, 17.452], [10.265, 8.781, 15.693], [9.629, 6.663, 17.416], [0.422, 5.379, 19.874], [4.165, 0.55, 16.015], [9.301, 7.888, 21.578], [-0.001, 7.047, 16.02], [5.914, 3.994, 20.235], [7.326, 3.041, 17.582], [6.67, 3.364, 15.896], [4.032, 7.521, 16.994], [5.265, 2.022, 15.553], [4.138, 2.905, 14.646], [0.586, 1.86, 14.538], [3.786, 0.677, 17.901], [5.817, 8.086, 16.615], [7.163, 9.205, 15.83], [5.553, 9.396, 17.938], [5.584, 7.348, 14.788], [5.439, 1.932, 17.492], [0.359, 3.527, 14.861], [9.303, 9.584, 18.026], [1.697, 1.254, 15.677], [3.986, 8.457, 20.013], [0.962, 7.444, 13.288], [4.512, 0.599, 19.67], [6.354, 1.027, 14.46], [3.612, 5.902, 19.329], [7.534, 8.083, 19.781], [5.976, 4.256, 18.422], [4.266, 4.873, 16.588], [0.445, 2.895, 19.744]]}, "run_times": ["melt and quench of 2 cells with the learned potential PET-MAD, 64 runs (176 atoms): 2,081 to 5,469 s each on 4 vCPUs (AMD EPYC, Intel Xeon).", "r²SCAN relaxation, 127 runs (176 atoms): 154 to 815 s each on 16 vCPUs (AMD EPYC, Intel Xeon).", "HSE06 single point, 4 runs (176 atoms): 682 to 804 s each on 16 vCPUs (AMD EPYC, Intel Xeon)."]}